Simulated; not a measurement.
{"formula": "TlNdS2", "space_group": "R-3m", "property": "point defect", "of": {"defect": "interstitial Tl"}, "method": {"name": "r²SCAN+rVV10 supercell at one k-point, searched from several starting structures in PBEsol, corrected for its size, and set against HSE06's band edges", "program": "VASP 6.6.1, with our DFT code for the band edges and the permittivity, and pydefect 0.10.1 for the correction"}, "notes": ["Charges from +1 to −1 were calculated, in a supercell of 48 atoms whose images lie 11.4 Å apart. There, at one mean-value k-point, away from Γ, VASP relaxed seven defect structures with PBEsol, and then, with r²SCAN+rVV10, the best at each charge that the defect held. A relaxation stops, often at its first step in the second functional, once it is predicted to gain under 4 meV more in the first or 8 meV in the second, and that gain is counted. One that runs out of steps may have up to 50 meV left. The size correction (after Kumagai and Oba) uses a static permittivity of 20 to 27 by axis.", "Each charge's spin was chosen at a k-point that splits degenerate levels, and in PBEsol unless another came close there, so a higher one may be the true one. Only its likeliest places were calculated, so a lower one may have been missed. Only the nearest neighbours are listed, so longer bonds may be left out.", "The remaining notes are on the crystal's structure and ground state.", "Nd is calculated as trivalent, with its 4f electrons held in the core, so their moment and levels are left out. Its PAW file is pslibrary's, regenerated with an added f projector that was set by agreement with VASP.", "The gap in r²SCAN+rVV10 is typically 20 to 30% too narrow, by our tests.", "The ground state's values with spin–orbit coupling are our DFT code's without it, plus the changes that VASP finds in r²SCAN, since our DFT code can't add it with our PAW files that hold 4f electrons in the core."], "caution": "Some of these results are doubtful; see the notes after them.", "structure": {"cell": {"a": 4.145, "c": 22.288}, "sites": [["Tl", "3a", 0, 0, 0], ["Nd", "3b", 0, 0, 0.5], ["S", "6c", 0, 0, 0.2358]], "relaxed_in": "r²SCAN+rVV10", "starting_structure": "a calculated one from the Materials Project"}, "values": {"host_band_gap_eV": 2.16, "stable_charges": [1, 0, -1], "further_charges_may_be_stable": true, "transition_levels": [{"charges": "+1/0", "above_valence_band_eV": 1.41, "below_conduction_band_eV": 0.75}, {"charges": "0/-1", "above_valence_band_eV": null, "below_conduction_band_eV": null}], "formation_energy_with_fermi_level_at_valence_band_top_eV": {"+1": 0.59, "0": 2.0, "-1": null}, "formation_energy_with_fermi_level_in_mid_gap_eV": 1.67, "growth_for_these_energies": {"favours_the_defect": "most", "chemical_potentials_from_elements_at_0_K_eV": {"Tl": 0.0}, "in_equilibrium_with": ["elemental Tl"]}, "opposite_growth": {"chemical_potentials_from_elements_at_0_K_eV": {"Tl": -0.52}, "in_equilibrium_with": ["solid Nd₁₀S₁₉ from the Materials Project", "solid Tl₂S from the Materials Project"], "adds_to_formation_energy_eV": 0.52}, "unpaired_electrons": {"+1": 0, "0": 1, "-1": 0}, "capture_of_a_carrier": {"charge_before": 0, "captures": "hole", "zero_phonon_line_eV": 1.41, "relaxation_energy_eV": 0.46, "mean_phonon_energy_meV": 14, "huang_rhys_factor": null, "classical_barrier_to_nonradiative_capture_eV": 0.49, "emission_peak_if_radiative_eV": 0.95, "emission_width_at_300_K_eV": 0.37}}, "ground_state": {"method": "r²SCAN+rVV10", "program": "our DFT code", "energy_above_hull_meV_per_atom": 0, "magnetic_order_without_4f_moments": "none"}, "notes_on_the_results": {"notes": ["Aligned by the mean electrostatic potential, HSE06's valence-band top lies 0.19 eV below r²SCAN+rVV10's, and its conduction-band bottom 0.20 eV above r²SCAN+rVV10's, whose gap is 1.76 eV with the supercell's settings. These values leave out spin–orbit coupling, which hardly changes the ground state's gap. The 4f electrons of Nd are held in the core, so any band edge, level or trapping that they would bring is left out. Unless it is said below, a deep level stays put while those edges move, so its depth changes by that edge's shift.", "It isn't clear whether one of its orbitals shifts with a band edge from r²SCAN to HSE06, which leaves its acceptor level (between 1.54 and 1.94 eV above the valence-band top) unsettled.", "At a charge of +1, it has 4 S at 2.94 to 2.97 Å, 3 Tl at 3.03 Å and 1 Nd at 3.39 Å. At a charge of 0, with one unpaired electron and 43% of the atoms' spin on two Tl, it has 3 Tl at 2.92 to 3.22 Å, 3 S at 2.93 Å and 1 Nd at 3.53 Å, and one Tl atom has moved 1.4 Å away from it. At a charge of −1, it has 3 Tl at 2.87 to 3.18 Å, 3 S at 2.95 Å and 1 Nd at 3.43 Å, and one Tl atom has moved 1.4 Å away from it.", "At a charge of 0 the defect can capture a hole from the valence-band top, which frees 1.41 eV. The atoms then move, by 19.9 amu^½ Å in mass-weighted distance, and give 0.46 eV to phonons, so the emission peaks at 0.95 eV. Of that relaxation, 0.16 eV is the correction for the cell's size, mostly for the ions' polarisation beyond it. The motion and its forces are only those within the cell. By the forces that set off that motion, the phonons' mean energy is 14 meV, and so the Huang–Rhys factor is 33. That makes the band 0.19 eV wide at half its height in the cold, and 0.37 eV at 300 K. The two states' parabolas cross 0.49 eV up, which is the classical barrier to capture without light. Any error in HSE06's gap passes into these energies. Stiff modes rule the phonons' mean energy, and far softer ones the atoms' motion, so that Huang–Rhys factor can't be trusted. In our tests in GaN, this method's emission peaks were 0.15 to 0.9 eV too low.", "These numbers aren't settled, and are only for information. With the Fermi level at the valence-band top, the formation energy came out at 3.54 eV at a charge of −1. Counted from the valence-band top, the runs put the level (0/−1) at 1.54 eV."], "on_the_method": {"known_error": "This sort of defect wasn't checked systematically, but donors' levels deeper than 0.1 eV were 0.4 eV from measured ones on average, and anion vacancies' 0.6 eV; formation energies were 0.5 eV off for Schottky and Frenkel pairs, nearly all in halides, and a like calculation of neutral oxygen vacancies was 0.8 eV off."}}, "run_times": {"this_property": ["Our DFT code, r²SCAN single point, 2 runs (4 atoms): 5 s (100 k-points) and 6 s (392 k-points) on 4 vCPUs (AMD EPYC).", "Our DFT code, r²SCAN single point with band energies, 3 runs (4 atoms): from 6 s (100 k-points, bands at 42 k-points) to 8 s (100 k-points, bands at 68 k-points) on 4 vCPUs (AMD EPYC), summing to 20 s.", "Our DFT code, HSE06 single point with band energies, 2 runs (4 atoms, 100 k-points): 2.1 min (bands at 1 k-point) and 2.5 min (bands at 3 k-points) on 16 vCPUs (AMD EPYC).", "Our DFT code, r²SCAN DFPT Γ-point phonons, permittivity and Born charges with their ground state (4 atoms, 196 k-points, 256-point k-mesh for the field's response in a reduced basis, 1,920-point k-mesh for the sum of the electric susceptibility): 4.1 min on 4 vCPUs (AMD EPYC).", "pydefect, finite-size charge corrections, 13 runs: 2 to 4 s each on 4 vCPUs (AMD EPYC), summing to 32 s.", "Its runs, timed or not, include those on the perfect crystal, and any on an element, but not those behind its hull of competing phases."]}}